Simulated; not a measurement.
{"material": "VNi₂ on CdSe(0001)", "family": "metallic compounds on III–V and II–VI semiconductors", "design": {"semiconductor": "CdSe", "face": "(0001)", "contact": "VNi2"}, "name": "VNi₂ on CdSe(0001)", "semiconductor": "CdSe", "semiconductor_face": "(0001)", "contact": "VNi2", "contact_structure": "relaxed from COD 1523674", "contact_space_group": "Immm", "spin": "none, so any magnetic order is left out", "terminating_element": null, "segregated_element": null, "method": "Periodic cells of alternating semiconductor and contact, each with two interfaces and its own orientation of the contact, which takes the strain. The learned potential PET-MAD chose each cell's endings and arrangement. Our DFT code then relaxed all but the semiconductor's middle in r²SCAN (PAW, 480 eV). A barrier joins r²SCAN's Fermi level to the bulk's HSE06 band edges through the electrostatic potential in that middle, with spin–orbit coupling in the valence edge. It is the named face's, and the interface energy is the mean of that face's and the opposite one's. The interface energy is against the bulk semiconductor and the strained contact, whose strain energy is the learned potential's, at the chemical potentials given, which are in the middle of any range that is left free, and against the pure element for any added atoms. That with no reservoir has each cell at the potentials that favour it least, of those that the two crystals allow. A relaxation has settled once its forces are under 0.12 eV/Å and the next step promises under 0.03 eV, or once they are under 0.35 eV/Å and two steps have gained under 0.03 eV.", "check_against_measurements": {"summary": "This method failed its comparison with measurements on such contacts. Against 47 published barriers of cleanly laid contacts on III–V crystals, nearly all pure metals and two on an antimony-covered face, it was 0.30 eV off (root mean square), and 0.19 eV too low on average. The difference between two contacts on one crystal was 0.22 eV off, which is worse than the 0.17 eV of predicting none, though the difference between two semiconductors under one metal did beat that. These compounds, the ordered alloys and interface energies are unchecked. So these values are this method's, and aren't known to be a real contact's.", "properties": {}}, "notes": ["on this polar face the barrier is rough, as the potential's slope in the semiconductor's middle is followed in a straight line to the face", "every interface is clean and at 0 K; the search lets the outer 3 to 4 Å of each crystal mix, which for a reactive metal can take up most or all of the contact, as that may be only 11 Å thick", "the search is short and can miss the lowest arrangement, and the barriers have no image lowering or band bending", "the k-mesh is shifted to leave out the zone's centre, so states at a band's very edge aren't sampled; a negative barrier means that the Fermi level lies in the band, and its size is rough", "VASP supplied the band edges' small steps from the k-mesh to the true extrema, and the spin–orbit shift", "the search could add or remove outer atoms, so the element that meets the contact needn't be the one that usually ends this face", "the comparison with measurements above has no II–VI crystal; in a separate one, electron barriers on ZnS, ZnTe and CdTe were nearly 0.4 eV too low"], "caution": "Some of these results are doubtful; see the notes after them.", "electron_barrier_eV": -0.1, "hole_barrier_eV": 1.51, "hse06_band_gap_eV": 1.41, "interface_energy_J_per_m2": 0.91, "interface_energy_with_no_reservoir_J_per_m2": 1.57, "values_are": "means over the cells", "cells_without_a_result": 0, "barrier_standard_error_eV": 0.19, "barrier_standard_error_is": "from these cells' scatter", "chemical_potentials_against_the_elements_eV": {"Cd": -0.76, "Se": -0.76, "V": -0.34, "Ni": -0.17}, "cells": [{"contact_face": "(110)", "contact_strains_percent": [0.4, -0.1], "area_angstrom2": 49.1, "formula": "Cd20Ni43Se25V21", "electron_barrier_eV": 0.28, "hole_barrier_eV": 1.14, "interface_energy_J_per_m2": 0.83, "rough_electron_barrier_at_the_opposite_face_eV": 0.45, "depth_of_the_deepest_atom_whose_bonding_differs_from_the_bulks_angstrom": 3.5, "k_mesh": [4, 4, 1], "largest_force_eV_per_angstrom": 0.059, "relaxation_settled": true, "thickest_mixed_layer_angstrom": 0.1, "contact_atoms": 64, "contact_atoms_over_3.6_angstrom_from_the_semiconductors": 45, "structure_from_the_learned_potential": {"lattice_angstrom": [[0.0, 7.528, 0.0], [-6.519, -3.764, 0.0], [-3.358, -1.049, 40.357]], "species": ["Ni", "V", "V", "V", "Ni", "Ni", "Ni", "Ni", "Ni", "Ni", "Ni", "V", "V", "V", "Ni", "Ni", "Ni", "Ni", "Se", "Se", "Se", "Cd", "Cd", "Se", "Se", "Se", "Cd", "Cd", "Cd", "Se", "Se", "Se", "Cd", "Cd", "Cd", "Se", "Se", "Se", "Cd", "Cd", "Cd", "Se", "Se", "Se", "Cd", "Cd", "Cd", "Se", "Se", "Se", "Cd", "Cd", "Cd", "Se", "Se", "Se", "Cd", "Cd", "Cd", "Se", "Ni", "Se", "Se", "Se", "V", "V", "V", "Ni", "Ni", "Ni", "Ni", "Ni", "Ni", "V", "V", "Ni", "Ni", "Ni", "Ni", "Ni", "Ni", "V", "Ni", "Ni", "Ni", "Ni", "Ni", "Ni", "V", "V", "V", "Ni", "Ni", "Ni", "Ni", "Ni", "Ni", "V", "V", "V", "Ni", "Ni", "Ni", "Ni", "Ni", "Ni", "V", "V", "V"], "cartesian_positions_angstrom": [[-1.97, -0.742, -16.341], [-1.995, 1.756, -16.317], [-4.156, -2.007, -16.32], [-6.333, 1.776, -16.287], [-4.167, 0.508, -16.293], [-6.294, -3.265, -16.267], [-6.33, -0.716, -16.266], [-1.984, 4.245, -16.265], [-4.15, 3.03, -16.257], [-3.444, -0.736, -14.354], [-1.248, 0.446, -14.358], [-1.379, 5.523, -14.317], [-5.664, -1.948, -14.265], [-3.501, 1.731, -14.27], [-1.283, 2.984, -14.225], [-3.416, 4.287, -14.23], [-5.604, 0.483, -14.197], [-5.597, 3.015, -14.165], [-1.907, 1.393, -12.412], [-6.428, 1.683, -12.377], [-4.774, 4.456, -12.326], [-4.344, -0.251, -11.881], [-2.143, 4.04, -11.72], [-4.336, -0.009, -9.302], [-0.021, 0.006, -9.467], [-2.164, 3.788, -9.161], [-6.491, -1.373, -8.414], [-2.078, 6.364, -8.394], [-4.476, 2.568, -8.428], [-6.519, -1.255, -5.757], [-2.173, 6.273, -5.757], [-4.346, 2.509, -5.757], [-4.346, 0.0, -4.877], [0.0, 0.0, -4.877], [-2.173, 3.764, -4.877], [-4.346, 0.0, -2.212], [0.0, 0.0, -2.212], [-2.173, 3.764, -2.212], [-6.519, -1.255, -1.332], [-2.173, 6.273, -1.332], [-4.346, 2.509, -1.332], [-6.519, -1.255, 1.332], [-2.173, 6.273, 1.332], [-4.346, 2.509, 1.332], [-4.346, 0.0, 2.212], [0.0, 0.0, 2.212], [-2.173, 3.764, 2.212], [-4.346, 0.0, 4.877], [0.0, 0.0, 4.877], [-2.173, 3.764, 4.877], [-6.519, -1.255, 5.757], [-2.173, 6.273, 5.757], [-4.346, 2.509, 5.757], [-6.451, -1.29, 8.442], [-2.192, 6.161, 8.415], [-4.4, 2.529, 8.422], [-2.154, 3.622, 9.257], [-0.106, -0.033, 9.374], [-4.265, 0.027, 9.347], [-2.102, 0.96, 11.319], [-4.29, 0.713, 11.943], [-5.483, 2.717, 11.966], [-5.434, -1.282, 11.99], [-2.115, 4.478, 12.045], [-6.474, 0.716, 13.503], [-4.326, 4.478, 13.564], [-2.188, 0.706, 13.676], [-0.104, 1.951, 13.92], [-0.099, 7.002, 13.918], [-2.217, 5.786, 13.925], [-2.213, 3.198, 13.939], [-4.346, 1.961, 14.003], [-4.352, -0.538, 14.005], [-5.83, -3.048, 15.861], [-1.484, 4.478, 15.884], [-1.558, 1.95, 15.876], [-5.916, 1.949, 15.881], [-5.919, -0.521, 15.882], [-1.55, -0.524, 15.882], [-3.709, -1.819, 15.895], [-3.715, 3.249, 15.895], [-3.69, 0.714, 15.966], [-3.043, -0.551, 17.947], [-5.226, 3.214, 17.918], [-0.886, 3.218, 17.921], [-3.043, 1.979, 17.948], [-5.225, -1.786, 17.917], [-0.884, 5.736, 17.922], [-3.05, 4.476, 17.953], [-5.233, 0.713, 17.943], [-0.864, 0.713, 17.931], [-4.545, -0.547, 19.979], [-0.202, 6.98, 19.964], [-2.368, 3.222, 19.986], [-4.544, 1.975, 19.984], [-0.202, 1.972, 19.964], [-2.367, 5.733, 19.982], [-4.545, 4.476, 19.975], [-0.196, 4.477, 19.967], [-2.376, 0.712, 19.988], [-6.054, -0.545, 22.003], [-1.696, -0.549, 22.018], [-3.874, 3.218, 22.026], [-6.051, 1.974, 22.019], [-1.701, 1.972, 22.02], [-3.864, -1.787, 22.015], [-6.052, -3.059, 22.01], [-1.715, 4.482, 22.048], [-3.883, 0.712, 22.047]]}, "structure_relaxed_in_r2scan": {"lattice_angstrom": [[0.0, 7.528, 0.0], [-6.519, -3.764, 0.0], [-3.287, -1.007, 40.355]], "species": ["Ni", "V", "V", "V", "Ni", "Ni", "Ni", "Ni", "Ni", "Ni", "Ni", "V", "V", "V", "Ni", "Ni", "Ni", "Ni", "Se", "Se", "Se", "Cd", "Cd", "Se", "Se", "Se", "Cd", "Cd", "Cd", "Se", "Se", "Se", "Cd", "Cd", "Cd", "Se", "Se", "Se", "Cd", "Cd", "Cd", "Se", "Se", "Se", "Cd", "Cd", "Cd", "Se", "Se", "Se", "Cd", "Cd", "Cd", "Se", "Se", "Se", "Cd", "Cd", "Cd", "Se", "Ni", "Se", "Se", "Se", "V", "V", "V", "Ni", "Ni", "Ni", "Ni", "Ni", "Ni", "V", "V", "Ni", "Ni", "Ni", "Ni", "Ni", "Ni", "V", "Ni", "Ni", "Ni", "Ni", "Ni", "Ni", "V", "V", "V", "Ni", "Ni", "Ni", "Ni", "Ni", "Ni", "V", "V", "V", "Ni", "Ni", "Ni", "Ni", "Ni", "Ni", "V", "V", "V"], "cartesian_positions_angstrom": [[-1.989, -0.758, -16.343], [-1.996, 1.75, -16.301], [-4.164, -2.01, -16.308], [-6.341, 1.768, -16.256], [-4.174, 0.511, -16.302], [-6.304, -3.267, -16.268], [-6.336, -0.732, -16.262], [-2.006, 4.241, -16.276], [-4.166, 3.014, -16.262], [-3.438, -0.723, -14.36], [-1.277, 0.444, -14.37], [-1.373, 5.53, -14.312], [-5.633, -1.936, -14.252], [-3.478, 1.737, -14.254], [-1.285, 2.99, -14.224], [-3.423, 4.288, -14.249], [-5.617, 0.487, -14.198], [-5.598, 3.028, -14.161], [-1.847, 1.407, -12.411], [-6.422, 1.703, -12.382], [-4.783, 4.401, -12.33], [-4.328, -0.237, -11.912], [-2.149, 4.054, -11.754], [-4.334, -0.018, -9.315], [-0.019, 0.003, -9.437], [-2.162, 3.784, -9.18], [-6.493, -1.366, -8.42], [-2.085, 6.352, -8.396], [-4.461, 2.558, -8.438], [-6.519, -1.255, -5.757], [-2.173, 6.273, -5.757], [-4.346, 2.509, -5.757], [-4.346, 0.0, -4.877], [0.0, 0.0, -4.877], [-2.173, 3.764, -4.877], [-4.346, 0.0, -2.212], [0.0, 0.0, -2.212], [-2.173, 3.764, -2.212], [-6.519, -1.255, -1.332], [-2.173, 6.273, -1.332], [-4.346, 2.509, -1.332], [-6.519, -1.255, 1.332], [-2.173, 6.273, 1.332], [-4.346, 2.509, 1.332], [-4.346, 0.0, 2.212], [0.0, 0.0, 2.212], [-2.173, 3.764, 2.212], [-4.346, 0.0, 4.877], [0.0, 0.0, 4.877], [-2.173, 3.764, 4.877], [-6.519, -1.255, 5.757], [-2.173, 6.273, 5.757], [-4.346, 2.509, 5.757], [-6.441, -1.324, 8.429], [-2.198, 6.091, 8.412], [-4.44, 2.495, 8.406], [-2.171, 3.531, 9.264], [-0.144, -0.062, 9.391], [-4.256, -0.008, 9.354], [-2.149, 1.024, 11.259], [-4.322, 0.699, 11.97], [-5.532, 2.723, 11.967], [-5.507, -1.274, 12.002], [-2.184, 4.5, 12.088], [-6.483, 0.709, 13.502], [-4.356, 4.473, 13.55], [-2.19, 0.702, 13.616], [-0.119, 1.959, 13.96], [-0.113, 6.991, 13.934], [-2.224, 5.788, 13.956], [-2.228, 3.189, 13.96], [-4.379, 1.974, 14.012], [-4.384, -0.569, 14.012], [-5.825, -3.048, 15.845], [-1.503, 4.481, 15.876], [-1.564, 1.949, 15.896], [-5.935, 1.952, 15.89], [-5.934, -0.52, 15.895], [-1.551, -0.523, 15.9], [-3.724, -1.813, 15.916], [-3.724, 3.247, 15.9], [-3.702, 0.714, 15.93], [-3.043, -0.542, 17.937], [-5.223, 3.22, 17.91], [-0.889, 3.225, 17.912], [-3.046, 1.989, 17.954], [-5.233, -1.776, 17.928], [-0.882, 5.746, 17.924], [-3.062, 4.486, 17.98], [-5.227, 0.721, 17.945], [-0.876, 0.72, 17.947], [-4.528, -0.543, 19.977], [-0.184, 6.985, 19.953], [-2.346, 3.228, 19.989], [-4.529, 1.999, 19.993], [-0.19, 1.991, 19.973], [-2.349, 5.756, 19.993], [-4.525, 4.493, 19.986], [-0.178, 4.492, 19.962], [-2.362, 0.728, 19.993], [-6.007, -0.524, 21.999], [-1.645, -0.528, 22.013], [-3.818, 3.236, 22.037], [-6.007, 2.0, 22.023], [-1.652, 2.001, 22.031], [-3.814, -1.76, 22.037], [-6.0, -3.035, 21.985], [-1.667, 4.511, 22.045], [-3.827, 0.738, 22.029]]}}, {"contact_face": "(013)", "contact_strains_percent": [0.3, 0.2], "area_angstrom2": 49.1, "formula": "Cd20Ni42Se25V21", "electron_barrier_eV": -0.25, "hole_barrier_eV": 1.66, "interface_energy_J_per_m2": 1.01, "rough_electron_barrier_at_the_opposite_face_eV": 0.66, "depth_of_the_deepest_atom_whose_bonding_differs_from_the_bulks_angstrom": 3.4, "k_mesh": [4, 4, 1], "largest_force_eV_per_angstrom": 0.068, "relaxation_settled": true, "thickest_mixed_layer_angstrom": 0.0, "contact_atoms": 63, "contact_atoms_over_3.6_angstrom_from_the_semiconductors": 45, "structure_from_the_learned_potential": {"lattice_angstrom": [[0.0, 7.528, 0.0], [-6.519, -3.764, 0.0], [1.611, 2.176, 40.191]], "species": ["Ni", "Ni", "V", "Ni", "Ni", "V", "V", "Ni", "Ni", "V", "Ni", "V", "Ni", "Ni", "Ni", "V", "Ni", "Ni", "Se", "Se", "Se", "Cd", "Cd", "Se", "Se", "Se", "Cd", "Cd", "Cd", "Se", "Se", "Se", "Cd", "Cd", "Cd", "Se", "Se", "Se", "Cd", "Cd", "Cd", "Se", "Se", "Se", "Cd", "Cd", "Cd", "Se", "Se", "Se", "Cd", "Cd", "Cd", "Se", "Se", "Se", "Cd", "Cd", "Cd", "Se", "Se", "Se", "Se", "V", "V", "Ni", "V", "Ni", "Ni", "Ni", "Ni", "Ni", "Ni", "V", "Ni", "Ni", "Ni", "Ni", "Ni", "V", "V", "Ni", "Ni", "Ni", "V", "V", "V", "Ni", "Ni", "Ni", "Ni", "Ni", "Ni", "V", "V", "V", "Ni", "Ni", "Ni", "Ni", "Ni", "Ni", "V", "V", "V", "Ni", "Ni", "Ni"], "cartesian_positions_angstrom": [[-3.829, 0.899, -16.386], [-3.818, 3.392, -16.337], [-6.007, -0.34, -16.358], [-3.839, -1.621, -16.325], [-1.651, 2.159, -16.334], [-6.009, 2.168, -16.33], [-6.001, -2.876, -16.322], [-1.665, 4.684, -16.297], [-1.653, -0.329, -16.288], [-3.091, -0.398, -14.382], [-0.932, 3.462, -14.367], [-3.095, 2.061, -14.372], [-5.257, 0.888, -14.329], [-5.264, 3.396, -14.303], [-0.879, 5.944, -14.294], [-3.096, 4.633, -14.29], [-5.248, -1.586, -14.281], [-0.912, 0.917, -14.251], [-0.217, 2.422, -12.499], [-2.301, 5.955, -12.368], [-3.863, 3.118, -12.357], [-4.367, 0.282, -11.847], [-6.512, 3.5, -11.829], [-4.359, 0.041, -9.273], [0.006, 7.506, -9.238], [-2.149, 3.769, -9.444], [-6.61, -1.202, -8.426], [-2.185, 6.168, -8.423], [-4.222, 2.589, -8.403], [-6.519, -1.255, -5.757], [-2.173, 6.273, -5.757], [-4.346, 2.509, -5.757], [-4.346, 0.0, -4.877], [0.0, 0.0, -4.877], [-2.173, 3.764, -4.877], [-4.346, 0.0, -2.212], [0.0, 0.0, -2.212], [-2.173, 3.764, -2.212], [-6.519, -1.255, -1.332], [-2.173, 6.273, -1.332], [-4.346, 2.509, -1.332], [-6.519, -1.255, 1.332], [-2.173, 6.273, 1.332], [-4.346, 2.509, 1.332], [-4.346, 0.0, 2.212], [0.0, 0.0, 2.212], [-2.173, 3.764, 2.212], [-4.346, 0.0, 4.877], [0.0, 0.0, 4.877], [-2.173, 3.764, 4.877], [-6.519, -1.255, 5.757], [-2.173, 6.273, 5.757], [-4.346, 2.509, 5.757], [-6.581, -1.254, 8.436], [-2.21, 6.25, 8.447], [-4.336, 2.55, 8.43], [-6.529, -3.752, 9.266], [-4.392, 0.003, 9.157], [-2.22, 3.795, 9.462], [-4.546, 0.68, 11.794], [-4.198, -2.848, 11.833], [-0.536, 6.729, 11.82], [-1.144, 2.938, 11.91], [-5.754, -0.696, 13.49], [-5.831, -3.231, 13.588], [-3.604, 3.099, 13.594], [-5.796, 1.806, 13.6], [-1.43, 4.381, 13.687], [-3.579, -1.895, 13.787], [-1.461, 1.757, 13.791], [-3.556, 0.581, 13.829], [-1.511, -0.681, 13.852], [-5.085, 3.08, 15.636], [-2.906, 4.339, 15.709], [-0.718, 3.09, 15.696], [-5.102, -1.93, 15.68], [-0.73, 5.574, 15.717], [-5.104, 0.561, 15.694], [-0.725, 0.577, 15.747], [-2.906, 1.845, 15.76], [-2.91, -0.672, 15.827], [-4.367, 1.824, 17.727], [-4.364, 4.333, 17.715], [-4.372, -0.686, 17.756], [-0.013, 1.833, 17.741], [-0.014, 4.332, 17.743], [-0.004, 6.838, 17.753], [-2.189, 5.582, 17.783], [-2.188, 0.576, 17.798], [-2.19, 3.087, 17.765], [-1.47, 1.829, 19.789], [-1.467, 4.334, 19.79], [-1.47, -0.686, 19.795], [-3.653, -1.944, 19.787], [-3.652, 0.569, 19.792], [-3.653, 3.082, 19.776], [-5.826, 1.825, 19.791], [-5.828, -3.193, 19.788], [-5.827, -0.686, 19.792], [-5.115, -1.937, 21.824], [-5.108, 0.569, 21.816], [-5.115, 3.08, 21.817], [-0.766, 5.594, 21.83], [-0.771, 0.576, 21.823], [-0.765, 3.08, 21.818], [-2.95, 1.818, 21.821], [-2.952, 4.335, 21.815], [-2.949, -0.692, 21.837]]}, "structure_relaxed_in_r2scan": {"lattice_angstrom": [[0.0, 7.528, 0.0], [-6.519, -3.764, 0.0], [1.597, 2.214, 40.214]], "species": ["Ni", "Ni", "V", "Ni", "Ni", "V", "V", "Ni", "Ni", "V", "Ni", "V", "Ni", "Ni", "Ni", "V", "Ni", "Ni", "Se", "Se", "Se", "Cd", "Cd", "Se", "Se", "Se", "Cd", "Cd", "Cd", "Se", "Se", "Se", "Cd", "Cd", "Cd", "Se", "Se", "Se", "Cd", "Cd", "Cd", "Se", "Se", "Se", "Cd", "Cd", "Cd", "Se", "Se", "Se", "Cd", "Cd", "Cd", "Se", "Se", "Se", "Cd", "Cd", "Cd", "Se", "Se", "Se", "Se", "V", "V", "Ni", "V", "Ni", "Ni", "Ni", "Ni", "Ni", "Ni", "V", "Ni", "Ni", "Ni", "Ni", "Ni", "V", "V", "Ni", "Ni", "Ni", "V", "V", "V", "Ni", "Ni", "Ni", "Ni", "Ni", "Ni", "V", "V", "V", "Ni", "Ni", "Ni", "Ni", "Ni", "Ni", "V", "V", "V", "Ni", "Ni", "Ni"], "cartesian_positions_angstrom": [[-3.811, 0.883, -16.384], [-3.803, 3.379, -16.323], [-5.995, -0.355, -16.356], [-3.821, -1.629, -16.328], [-1.65, 2.146, -16.337], [-6.0, 2.15, -16.324], [-5.988, -2.886, -16.31], [-1.664, 4.674, -16.291], [-1.643, -0.333, -16.293], [-3.07, -0.396, -14.379], [-0.901, 3.452, -14.38], [-3.09, 2.07, -14.352], [-5.224, 0.899, -14.34], [-5.244, 3.397, -14.278], [-0.885, 5.935, -14.277], [-3.076, 4.619, -14.277], [-5.253, -1.572, -14.272], [-0.875, 0.883, -14.256], [-0.274, 2.397, -12.51], [-2.347, 5.967, -12.356], [-3.82, 3.166, -12.335], [-4.379, 0.337, -11.884], [-6.51, 3.458, -11.87], [-4.349, 0.039, -9.288], [0.006, 7.502, -9.263], [-2.143, 3.761, -9.408], [-6.585, -1.211, -8.437], [-2.179, 6.176, -8.433], [-4.235, 2.578, -8.412], [-6.519, -1.255, -5.757], [-2.173, 6.273, -5.757], [-4.346, 2.509, -5.757], [-4.346, 0.0, -4.877], [0.0, 0.0, -4.877], [-2.173, 3.764, -4.877], [-4.346, 0.0, -2.212], [0.0, 0.0, -2.212], [-2.173, 3.764, -2.212], [-6.519, -1.255, -1.332], [-2.173, 6.273, -1.332], [-4.346, 2.509, -1.332], [-6.519, -1.255, 1.332], [-2.173, 6.273, 1.332], [-4.346, 2.509, 1.332], [-4.346, 0.0, 2.212], [0.0, 0.0, 2.212], [-2.173, 3.764, 2.212], [-4.346, 0.0, 4.877], [0.0, 0.0, 4.877], [-2.173, 3.764, 4.877], [-6.519, -1.255, 5.757], [-2.173, 6.273, 5.757], [-4.346, 2.509, 5.757], [-6.589, -1.26, 8.432], [-2.202, 6.246, 8.432], [-4.342, 2.53, 8.417], [-6.516, -3.761, 9.277], [-4.388, -0.023, 9.17], [-2.234, 3.787, 9.441], [-4.553, 0.674, 11.798], [-4.227, -2.843, 11.829], [-0.542, 6.675, 11.811], [-1.187, 2.937, 11.929], [-5.741, -0.699, 13.489], [-5.839, -3.269, 13.58], [-3.586, 3.099, 13.568], [-5.796, 1.804, 13.598], [-1.422, 4.4, 13.66], [-3.59, -1.916, 13.798], [-1.456, 1.729, 13.784], [-3.564, 0.571, 13.831], [-1.516, -0.687, 13.85], [-5.077, 3.09, 15.631], [-2.897, 4.346, 15.714], [-0.712, 3.093, 15.676], [-5.117, -1.928, 15.681], [-0.728, 5.56, 15.715], [-5.11, 0.563, 15.702], [-0.727, 0.568, 15.749], [-2.896, 1.835, 15.759], [-2.913, -0.672, 15.824], [-4.356, 1.826, 17.727], [-4.357, 4.339, 17.709], [-4.366, -0.688, 17.761], [-0.017, 1.84, 17.745], [-0.009, 4.334, 17.755], [-0.002, 6.84, 17.761], [-2.185, 5.587, 17.795], [-2.192, 0.582, 17.809], [-2.189, 3.095, 17.774], [-1.466, 1.835, 19.799], [-1.462, 4.338, 19.802], [-1.465, -0.679, 19.809], [-3.651, -1.935, 19.798], [-3.654, 0.578, 19.807], [-3.649, 3.093, 19.781], [-5.825, 1.841, 19.807], [-5.827, -3.177, 19.8], [-5.83, -0.671, 19.811], [-5.118, -1.921, 21.835], [-5.106, 0.577, 21.833], [-5.113, 3.094, 21.834], [-0.765, 5.609, 21.86], [-0.773, 0.592, 21.841], [-0.77, 3.094, 21.84], [-2.959, 1.834, 21.837], [-2.952, 4.358, 21.84], [-2.95, -0.67, 21.861]]}}, {"contact_face": "(011)", "contact_strains_percent": [4.4, 0.3], "area_angstrom2": 65.4, "formula": "Cd27Ni46Se34V24", "electron_barrier_eV": -0.33, "hole_barrier_eV": 1.74, "interface_energy_J_per_m2": 0.89, "rough_electron_barrier_at_the_opposite_face_eV": -0.18, "k_mesh": [4, 4, 1], "largest_force_eV_per_angstrom": 0.115, "relaxation_settled": true, "thickest_mixed_layer_angstrom": 0.3, "contact_atoms": 70, "contact_atoms_over_3.6_angstrom_from_the_semiconductors": 38, "structure_from_the_learned_potential": {"lattice_angstrom": [[0.0, 7.528, 0.0], [-8.692, 0.0, 0.0], [-3.584, 3.291, 38.392]], "species": ["Ni", "Ni", "Ni", "Ni", "Ni", "Ni", "Ni", "Ni", "Ni", "Ni", "Ni", "Ni", "V", "V", "V", "V", "V", "V", "Se", "Ni", "Ni", "Ni", "Ni", "Ni", "Se", "Se", "Se", "Se", "Cd", "Cd", "Cd", "Se", "Se", "Se", "Se", "Cd", "Cd", "Cd", "Cd", "Se", "Se", "Se", "Se", "Cd", "Cd", "Cd", "Cd", "Se", "Se", "Se", "Se", "Cd", "Cd", "Cd", "Cd", "Se", "Se", "Se", "Se", "Cd", "Cd", "Cd", "Cd", "Se", "Se", "Se", "Se", "Cd", "Cd", "Cd", "Cd", "Se", "Se", "Se", "Se", "Cd", "Cd", "Cd", "Cd", "Se", "Se", "Se", "Se", "Ni", "Ni", "Se", "Ni", "Ni", "Ni", "V", "V", "V", "V", "V", "V", "Ni", "Ni", "Ni", "Ni", "Ni", "Ni", "Ni", "Ni", "Ni", "Ni", "Ni", "Ni", "V", "V", "V", "V", "V", "V", "Ni", "Ni", "Ni", "Ni", "Ni", "Ni", "Ni", "Ni", "Ni", "Ni", "Ni", "Ni", "V", "V", "V", "V", "V", "V"], "cartesian_positions_angstrom": [[-3.324, 4.025, -17.225], [-7.675, 0.243, -17.232], [-3.33, 6.572, -17.177], [-7.673, 5.234, -17.166], [-7.685, 2.746, -17.151], [-3.334, 1.525, -17.145], [-1.392, 5.307, -16.186], [-5.699, 6.502, -16.167], [-5.707, 1.512, -16.14], [-5.713, 3.991, -16.106], [-1.388, 0.318, -16.096], [-1.369, 2.81, -16.077], [-3.762, 5.295, -15.231], [0.529, 6.45, -15.224], [0.592, 1.425, -15.122], [-3.68, 2.818, -15.114], [-3.698, 0.371, -14.972], [0.618, 3.871, -14.975], [-6.168, 0.031, -14.114], [-1.8, 4.239, -14.049], [-5.984, 2.73, -14.0], [-6.104, 5.2, -14.02], [-1.724, 6.707, -14.035], [-1.66, 1.727, -13.842], [0.154, 5.472, -13.005], [-3.906, 1.801, -12.87], [0.539, 2.258, -12.847], [-3.469, 5.591, -12.848], [-5.935, 4.024, -11.722], [-1.949, 3.394, -11.621], [-1.134, 0.164, -11.69], [-0.072, -0.023, -9.316], [-4.363, -0.008, -9.58], [-6.454, 3.785, -9.221], [-2.169, 3.769, -9.127], [-6.398, 6.357, -8.416], [-8.656, 2.466, -8.4], [-2.34, 6.393, -8.378], [-4.34, 2.315, -8.395], [-6.519, 6.273, -5.757], [-8.692, 2.509, -5.757], [-2.173, 6.273, -5.757], [-4.346, 2.509, -5.757], [-4.346, 0.0, -4.877], [-6.519, 3.764, -4.877], [0.0, 0.0, -4.877], [-2.173, 3.764, -4.877], [-4.346, 0.0, -2.212], [-6.519, 3.764, -2.212], [0.0, 0.0, -2.212], [-2.173, 3.764, -2.212], [-6.519, 6.273, -1.332], [-8.692, 2.509, -1.332], [-2.173, 6.273, -1.332], [-4.346, 2.509, -1.332], [-6.519, 6.273, 1.332], [-8.692, 2.509, 1.332], [-2.173, 6.273, 1.332], [-4.346, 2.509, 1.332], [-4.346, 0.0, 2.212], [-6.519, 3.764, 2.212], [0.0, 0.0, 2.212], [-2.173, 3.764, 2.212], [-4.346, 0.0, 4.877], [-6.519, 3.764, 4.877], [0.0, 0.0, 4.877], [-2.173, 3.764, 4.877], [-6.519, 6.273, 5.757], [-8.692, 2.509, 5.757], [-2.173, 6.273, 5.757], [-4.346, 2.509, 5.757], [-6.477, 6.292, 8.417], [-8.826, 2.518, 8.435], [-2.014, 6.279, 8.458], [-4.424, 2.495, 8.46], [-6.632, 3.77, 9.113], [-4.253, -0.022, 9.23], [-8.581, 0.063, 9.387], [-2.297, 3.81, 9.364], [-3.918, 5.989, 11.503], [-7.165, 0.669, 11.76], [-2.496, 2.338, 11.8], [-7.098, 3.864, 11.834], [-5.169, 2.304, 12.83], [-0.756, 1.019, 12.823], [-0.838, 6.042, 12.837], [-0.722, 3.571, 12.849], [-5.209, 7.349, 12.876], [-5.219, 4.776, 12.936], [-7.469, 2.266, 13.839], [-3.203, 6.079, 13.847], [-3.239, 1.059, 13.913], [-3.229, 3.535, 13.926], [-7.533, 7.296, 13.992], [-7.533, 4.824, 14.035], [-1.211, 2.291, 14.922], [-5.55, 1.05, 14.951], [-1.234, 7.335, 14.947], [-1.241, 4.786, 14.958], [-5.553, 3.536, 14.971], [-5.57, 6.07, 14.976], [-7.954, 3.536, 15.986], [-3.598, 2.295, 15.985], [-7.949, 1.047, 15.987], [-3.603, 4.816, 15.981], [-3.6, 7.312, 15.982], [-7.977, 6.062, 16.064], [-6.0, 7.33, 17.052], [-6.002, 2.296, 17.067], [-1.645, 1.035, 17.03], [-6.001, 4.799, 17.042], [-1.652, 3.545, 17.034], [-1.669, 6.06, 17.055], [-8.407, 7.324, 18.1], [-8.403, 2.292, 18.082], [-4.052, 1.04, 18.078], [-8.412, 4.794, 18.091], [-4.055, 3.554, 18.078], [-4.066, 6.06, 18.075], [-2.124, 7.299, 19.129], [-2.115, 2.274, 19.115], [-6.458, 1.058, 19.129], [-2.125, 4.802, 19.116], [-6.464, 3.565, 19.13], [-6.474, 6.056, 19.115], [-4.518, 7.308, 20.152], [-4.514, 2.316, 20.158], [-0.175, 1.027, 20.16], [-4.533, 4.829, 20.174], [-0.171, 3.546, 20.139], [-0.192, 6.048, 20.17]]}, "structure_relaxed_in_r2scan": {"lattice_angstrom": [[0.0, 7.528, 0.0], [-8.692, 0.0, 0.0], [-3.574, 3.308, 38.389]], "species": ["Ni", "Ni", "Ni", "Ni", "Ni", "Ni", "Ni", "Ni", "Ni", "Ni", "Ni", "Ni", "V", "V", "V", "V", "V", "V", "Se", "Ni", "Ni", "Ni", "Ni", "Ni", "Se", "Se", "Se", "Se", "Cd", "Cd", "Cd", "Se", "Se", "Se", "Se", "Cd", "Cd", "Cd", "Cd", "Se", "Se", "Se", "Se", "Cd", "Cd", "Cd", "Cd", "Se", "Se", "Se", "Se", "Cd", "Cd", "Cd", "Cd", "Se", "Se", "Se", "Se", "Cd", "Cd", "Cd", "Cd", "Se", "Se", "Se", "Se", "Cd", "Cd", "Cd", "Cd", "Se", "Se", "Se", "Se", "Cd", "Cd", "Cd", "Cd", "Se", "Se", "Se", "Se", "Ni", "Ni", "Se", "Ni", "Ni", "Ni", "V", "V", "V", "V", "V", "V", "Ni", "Ni", "Ni", "Ni", "Ni", "Ni", "Ni", "Ni", "Ni", "Ni", "Ni", "Ni", "V", "V", "V", "V", "V", "V", "Ni", "Ni", "Ni", "Ni", "Ni", "Ni", "Ni", "Ni", "Ni", "Ni", "Ni", "Ni", "V", "V", "V", "V", "V", "V"], "cartesian_positions_angstrom": [[-3.342, 3.988, -17.218], [-7.695, 0.23, -17.217], [-3.335, 6.563, -17.16], [-7.672, 5.208, -17.164], [-7.699, 2.725, -17.142], [-3.359, 1.51, -17.153], [-1.406, 5.284, -16.209], [-5.714, 6.492, -16.175], [-5.713, 1.478, -16.126], [-5.702, 3.961, -16.097], [-1.394, 0.314, -16.11], [-1.381, 2.802, -16.082], [-3.778, 5.278, -15.278], [0.503, 6.425, -15.257], [0.542, 1.442, -15.134], [-3.679, 2.765, -15.105], [-3.659, 0.356, -14.944], [0.613, 3.856, -14.96], [-6.2, 0.063, -14.141], [-1.852, 4.248, -14.075], [-5.962, 2.71, -13.983], [-6.136, 5.2, -14.053], [-1.649, 6.732, -14.043], [-1.65, 1.746, -13.847], [0.137, 5.454, -13.002], [-3.9, 1.775, -12.826], [0.556, 2.271, -12.826], [-3.468, 5.67, -12.887], [-5.928, 4.058, -11.762], [-1.965, 3.442, -11.667], [-1.152, 0.198, -11.724], [-0.078, -0.017, -9.327], [-4.365, -0.003, -9.548], [-6.431, 3.795, -9.233], [-2.149, 3.771, -9.138], [-6.424, 6.361, -8.436], [-8.631, 2.478, -8.425], [-2.328, 6.382, -8.392], [-4.318, 2.338, -8.41], [-6.519, 6.273, -5.757], [-8.692, 2.509, -5.757], [-2.173, 6.273, -5.757], [-4.346, 2.509, -5.757], [-4.346, 0.0, -4.877], [-6.519, 3.764, -4.877], [0.0, 0.0, -4.877], [-2.173, 3.764, -4.877], [-4.346, 0.0, -2.212], [-6.519, 3.764, -2.212], [0.0, 0.0, -2.212], [-2.173, 3.764, -2.212], [-6.519, 6.273, -1.332], [-8.692, 2.509, -1.332], [-2.173, 6.273, -1.332], [-4.346, 2.509, -1.332], [-6.519, 6.273, 1.332], [-8.692, 2.509, 1.332], [-2.173, 6.273, 1.332], [-4.346, 2.509, 1.332], [-4.346, 0.0, 2.212], [-6.519, 3.764, 2.212], [0.0, 0.0, 2.212], [-2.173, 3.764, 2.212], [-4.346, 0.0, 4.877], [-6.519, 3.764, 4.877], [0.0, 0.0, 4.877], [-2.173, 3.764, 4.877], [-6.519, 6.273, 5.757], [-8.692, 2.509, 5.757], [-2.173, 6.273, 5.757], [-4.346, 2.509, 5.757], [-6.523, 6.308, 8.404], [-8.85, 2.537, 8.42], [-2.061, 6.328, 8.44], [-4.424, 2.496, 8.444], [-6.634, 3.77, 9.106], [-4.328, -0.015, 9.323], [-8.629, 0.083, 9.448], [-2.312, 3.857, 9.379], [-3.864, 5.931, 11.509], [-7.099, 0.675, 11.744], [-2.441, 2.321, 11.749], [-7.07, 3.882, 11.818], [-5.211, 2.294, 12.794], [-0.74, 1.004, 12.779], [-0.768, 6.057, 12.857], [-0.705, 3.577, 12.831], [-5.17, 7.339, 12.856], [-5.202, 4.766, 12.937], [-7.476, 2.266, 13.82], [-3.233, 6.085, 13.908], [-3.221, 1.092, 13.88], [-3.211, 3.481, 13.894], [-7.474, 7.315, 13.999], [-7.49, 4.804, 14.054], [-1.204, 2.286, 14.89], [-5.528, 1.057, 14.936], [-1.238, 7.333, 14.915], [-1.256, 4.785, 14.926], [-5.534, 3.511, 14.959], [-5.561, 6.069, 14.971], [-7.961, 3.528, 15.97], [-3.576, 2.289, 15.969], [-7.946, 1.046, 15.965], [-3.607, 4.807, 15.952], [-3.593, 7.316, 15.965], [-7.982, 6.062, 16.03], [-6.01, 7.332, 17.043], [-6.01, 2.289, 17.064], [-1.635, 1.034, 17.026], [-6.017, 4.793, 17.023], [-1.654, 3.544, 17.024], [-1.68, 6.053, 17.023], [-8.413, 7.319, 18.091], [-8.404, 2.29, 18.079], [-4.06, 1.043, 18.068], [-8.428, 4.792, 18.075], [-4.066, 3.551, 18.068], [-4.077, 6.056, 18.052], [-2.126, 7.289, 19.11], [-2.111, 2.275, 19.106], [-6.45, 1.057, 19.131], [-2.132, 4.806, 19.109], [-6.465, 3.566, 19.114], [-6.474, 6.05, 19.101], [-4.513, 7.297, 20.134], [-4.509, 2.317, 20.149], [-0.175, 1.025, 20.153], [-4.536, 4.825, 20.162], [-0.172, 3.552, 20.138], [-0.194, 6.049, 20.164]]}}], "notes_on_the_results": {"notes": ["in cells 1, 2 and 3 the two interfaces together are rich in the semiconductor's anions, as the search could choose among a face's endings and add atoms; a real contact with fewer to draw on could have another barrier", "at electron barriers under 0.16 eV the Fermi level is inside r²SCAN's own conduction band, whose electrons may hold the barrier up", "the search could add or remove atoms at the chemical potentials given, as if from a reservoir, and the interface energy includes what that gained; had the two crystals been their only source, with pure elements left over, the same cells would give 1.57 J/m², or less if those elements reacted in turn", "the calculated gap is 0.2 to 0.4 eV narrower than the measured one"]}, "run_times": ["structure search with the learned potential PET-MAD, 4 runs (108 to 218 atoms): 525 to 1,283 s each on 16 vCPUs (AMD EPYC, Intel Xeon).", "r²SCAN relaxation in our DFT code, 3 runs (108 to 131 atoms): 126 to 260 s each on 16 vCPUs (AMD EPYC, Intel Xeon).", "r²SCAN single point in our DFT code (109 atoms): 778 s on 16 vCPUs (AMD EPYC).", "r²SCAN single point in our DFT code, 2 runs (108 to 131 atoms): 250 to 352 s each on 16 vCPUs (AMD EPYC, Intel Xeon)."]}